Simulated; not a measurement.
{"property": "XPS core-level shifts at a defect", "host": "rutile GeO₂", "formula": "GeO2", "space_group": "P4_2/mnm", "defect": "As on a site of Ge next to Ga on a site of Ge", "symbol": "As_Ge–Ga_Ge(0)", "charge": 0, "series": ["Core-level shifts of As in rutile GeO₂", "Core-level shifts of Ga in rutile GeO₂", "Core-level shifts of the host's atoms around a guest on a site of Ge next to Ga on a site of Ge in rutile GeO₂"], "method": "Every value is calculated by DFT, and not measured, in the plane-wave PAW program VASP 6.6.1. The cell has 144 sites, on a lattice from r²SCAN in our DFT code, with one mean-value k-point, a cutoff of 410 eV, a finer grid for the density than usual and the PAW files As_GW, Ga_d_GW, Ge_d_GW and O. The start is the lowest state of this charge in an earlier search of many sites, shapes and spins, in r²SCAN and HSE06. Its relaxation is in the meta-GGA r²SCAN, as a closed shell. That state's bonds, charges and core levels are used to choose at most three atoms, within 5.5 Å of the defect. On that structure, r²SCAN, the screened hybrid HSE06 and the GGA PBEsol give each one's binding energy as the difference of two total energies (ΔSCF), without and with a whole core hole. Its electron leaves the cell, the valence electrons relax, and the atoms and the other core electrons are held. The hole has no spin, and there is no spin–orbit coupling. Such an energy holds a constant of the PAW file, so only its shift is given, from a reference in the same supercell. Our own code aligns each cell with the perfect one by its far atoms' core levels, and takes out the potential of a charged defect's images, as Kumagai and Oba's point charges (Phys. Rev. B 89, 195205) in the crystal's calculated static permittivity. Bader charges are from critic2, with the smooth valence density summed in the whole density's basins, so they can differ from all-electron ones. The warm-ups start from neutral atoms' density, which in a charged cell draws a harmless warning from VASP's mixer (BRMIX).", "definitions": "A positive shift is to a higher binding energy. It's that between two peaks of one sample, with one Fermi level, in the limit of few defects. A defect that moves the Fermi level also moves all the peaks together, which isn't counted. A charged defect's own potential is counted, with no screening by free carriers or by a nearby defect of the other sign. The initial-state part is from the Kohn–Sham core level in the ground state, and the screening part is the rest, which is negative where the electrons screen the hole better than at the reference. The final state is the one that an SCF with a closed shell reached, and there are no satellites, widths or intensities. Few atoms lie beside a dilute defect, so a shift doesn't show that its peak could be seen. A small v is a vacancy.", "lab_check": "This method missed its lab check, whose mark was a mean miss of 25%. On 36 shifts of a host's atom with one or two known bonds changed, r²SCAN's mean miss was 0.63 eV, or 56% of the measured shifts' mean size (59% in HSE06 and 52% in PBEsol). Of the 34 that were measured at 0.3 eV or more, it gave 33 the right sign and 1 almost no shift, but it gave the smaller shift of Si–H in silicon the wrong sign. All are lines of O, C, Si, Ge or As, so no metal's line was checked, and none was measured at a lone defect in a bulk crystal. They are of the same bond at a surface, at an interface or in a film, where its strain, screening and charge differ. Our shift was too large in 13 of the 14 where our defect was charged (mostly O–H), and too small in 15 of the 22 where it was neutral. On 6 shifts between two forms of a guest, mostly in heavily doped or implanted samples, r²SCAN's mean miss was 2.55 eV (89%), with every sign right. Most of that miss is from two shifts in SiO₂ between forms of opposite charge, which it made about 2.5 times too large.", "known_error": "In our tests in r²SCAN, a cell about twice as large moved 35 shifts at 16 charged defects by a mean 0.02 eV (1.5% of their mean size) and at most 0.08, and 12 shifts at 6 neutral ones by a mean 0.04 eV (6%) and at most 0.15, at a deep defect in silicon. A cutoff of 600 eV with harder PAW files for the light elements moved 20 shifts by a mean 0.01 eV (0.7%). Like atoms' core levels in the perfect cells differ by up to 0.04 eV, and mostly by under 0.01, so a shift of under 0.1 eV means little. Searching 61 defects again, with three times the random moves, found a lower state at 7 of their 183 stable charges (4%).", "notes": ["This PAW file for As freezes the shallow 3d shell that holds the hole, which can put its shifts off, above all beside O or F. "], "lines": [{"line": "As 3d", "atom": "As1", "which": "the defect's own As", "neighbours_in_r²SCAN": "6 O at 1.80 to 1.87 Å", "Bader_charge_in_r²SCAN_e": 2.8, "against": "the line of As_Ge(+1) in the same crystal", "shift_eV": {"r²SCAN": -0.45, "HSE06": -0.46, "PBEsol": -0.43}, "agreement_between_methods": "The three methods agree on the sign. They span 0.03 eV, or 7% of their mean size.", "parts_in_r²SCAN_eV": {"initial_state": -0.46, "screening": 0.01}, "alignment_and_images_included_in_r²SCAN_eV": -0.26, "reference_sites_in_r²SCAN": [{"neighbours": "6 O at 1.83 to 1.86 Å", "Bader_charge_e": 2.79}]}, {"line": "Ga 2p", "atom": "Ga2", "which": "the defect's own Ga", "neighbours_in_r²SCAN": "6 O at 1.92 to 1.97 Å", "Bader_charge_in_r²SCAN_e": 2.04, "against": "the line of Ga_Ge(-1) in the same crystal", "shift_eV": {"r²SCAN": 0.47, "HSE06": 0.48, "PBEsol": 0.45}, "agreement_between_methods": "The three methods agree on the sign. They span 0.03 eV, or 6% of their mean size.", "parts_in_r²SCAN_eV": {"initial_state": 0.47, "screening": 0.0}, "alignment_and_images_included_in_r²SCAN_eV": 0.3, "reference_sites_in_r²SCAN": [{"neighbours": "6 O at 1.94 to 1.96 Å", "Bader_charge_e": 2.04}]}, {"line": "O 1s", "atom": "O3", "which": "the O whose bonds the defect changes most, or one of several such, which is on or near a site of its own, 1.8 Å from the nearest part of the defect", "neighbours_in_r²SCAN": "1 As at 1.80 Å, 1 Ge at 1.92 Å and 1 Ga at 1.97 Å", "Bader_charge_in_r²SCAN_e": -1.24, "against": "the line of O in the perfect crystal", "shift_eV": {"r²SCAN": 0.06, "HSE06": 0.05, "PBEsol": 0.04}, "agreement_between_methods": "The three methods agree that it's within 0.1 eV of zero. They span 0.02 eV.", "parts_in_r²SCAN_eV": {"initial_state": 0.08, "screening": -0.02}, "alignment_and_images_included_in_r²SCAN_eV": 0.05, "reference_sites_in_r²SCAN": [{"neighbours": "3 Ge at 1.88 to 1.91 Å", "Bader_charge_e": -1.29}]}], "structure_in_r²SCAN": {"shape": "One As lies on a 6-fold site of Ge, with 6 O at 1.80 to 1.87 Å. One Ga lies on a 6-fold site of Ge, with 6 O at 1.92 to 1.97 Å. Those two atoms are 2.88 Å apart.", "largest_force_eV_per_Å": 0.03, "triplet_above_the_closed_shell_at_this_structure_and_k_point_eV": 3.19, "nearest_and_most_shifted_atoms": {"columns": "atom, x, y and z (Å from the defect's middle), Bader charge (e), and initial-state shift (eV; As 3d, Ga 2p, Ge 2p and O 1s) from its own site in the perfect crystal, or for one of the defect's own atoms from its reference", "rows": ["As1 0.000 0.000 1.440 +2.80 -0.46", "Ga2 0.000 0.000 -1.440 +2.04 +0.47", "O3 0.857 0.857 0.111 -1.24 +0.08", "O4 -0.856 -0.857 0.111 -1.24 +0.08", "O5 0.841 0.840 2.851 -1.23 +0.53", "O6 -0.840 -0.841 2.851 -1.23 +0.53", "O7 1.322 -1.322 1.453 -1.25 +0.38", "O8 -1.322 1.322 1.454 -1.25 +0.38", "O9 0.876 0.876 -2.912 -1.30 -0.57", "O10 -0.876 -0.876 -2.912 -1.30 -0.57", "O11 1.381 -1.380 -1.422 -1.29 -0.40", "O12 -1.381 1.380 -1.421 -1.29 -0.40", "Ge13 0.000 0.000 -4.285 +2.59 -0.27", "Ge14 0.000 0.000 4.333 +2.58 +0.21", "O15 -3.045 -1.337 -1.411 -1.29 +0.01", "O16 3.045 1.338 -1.411 -1.29 +0.01"]}, "references": {"As_Ge(+1)": "One As lies on a 6-fold site of Ge, with 6 O at 1.83 to 1.86 Å.", "Ga_Ge(-1)": "One Ga lies on a 6-fold site of Ge, with 6 O at 1.94 to 1.96 Å."}, "primitive_cell_Å": ["0.0000 0.0000 2.8701", "4.4116 0.0000 0.0000", "0.0000 4.4116 0.0000"], "supercell_matrix": [[3, 0, 2], [-3, 2, 0], [-3, 0, 2]], "nearest_image_Å": 12.3}, "run_times": ["r²SCAN relaxation in VASP, with core levels and a triplet's single point, 3 runs (144 atoms): 596 to 736 s each on 16 vCPUs (AMD EPYC, Intel Xeon).", "r²SCAN relaxation of the perfect cell in VASP, with core levels (144 atoms): 446 s on 16 vCPUs (AMD EPYC).", "r²SCAN single point in VASP, and its Bader charges in critic2, 4 runs (144 atoms): 398 to 488 s each on 16 vCPUs (AMD EPYC, Intel Xeon).", "r²SCAN single points without a core hole and with each, in VASP, from a semilocal warm-up, 4 runs (144 atoms): 425 to 1,453 s each on 16 vCPUs (AMD EPYC, Intel Xeon).", "HSE06 single point without a core hole, in VASP, from a semilocal warm-up, 4 runs (144 atoms): 814 to 1,525 s each on 16 vCPUs (AMD EPYC, Intel Xeon).", "HSE06 single point with a core hole, in VASP, from a semilocal warm-up, 6 runs (144 atoms): 1,041 to 1,402 s each on 16 vCPUs (AMD EPYC, Intel Xeon).", "PBEsol single points without a core hole and with each, in VASP, from a semilocal warm-up, 4 runs (144 atoms): 212 to 667 s each on 16 vCPUs (AMD EPYC, Intel Xeon).", "PBEsol single point without a core hole, in VASP, from a semilocal warm-up (144 atoms): 263 s on 16 vCPUs (AMD EPYC)."]}